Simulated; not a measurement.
{"material": "amorphous Si₇₆Ca₂₄ oxide", "family": "silicate glasses and oxynitrides", "design": {"base": "Si", "second": "Ca", "second_percent": 24, "third": null, "third_percent": 0, "fourth": null, "fourth_percent": 0, "nitrogen": 0}, "nominal_atomic_percent": {"Ca": 8.7, "O": 63.77, "Si": 27.54}, "method": "One cell of this glass, which learned potentials quenched from the melt and DFT then relaxed. One cell's values scatter about the glass's. Springs kept the hot anions from pairing. So fast a quench leaves more disorder than a real glass has, and the composition may really crystallise or unmix. VASP then calculated the cells in r²SCAN+rVV10 at one k-point, without spin. A cell counts as relaxed if no force is over 0.15 eV/Å. A learned potential proposes how the ions follow a strain or a field, and directions in which it slides are pinned. That can leave one cell's modulus a fifth too high. The moduli are Voigt's averages, an upper bound. Neighbours are counted within 1.32 times the cation's usual distance to its three nearest anions, and their means are over the cations. The mean bond length averages each kind of bond's median. The formation energy is from the elements' crystals and molecules, whose runs had their own cutoff and k-meshes, with no correction. The electrons' responses are plain r²SCAN's. The spectrum is of independent electrons on a finer mesh, with the empty bands raised by HSE06's shift. Tauc's line is fitted where α is 30,000 to 200,000 per cm, and no gap is given where it ends well below the cells' lowest transitions. The index is at 633 nm, from ε∞ in a finite field, with that spectrum's dispersion.", "check_against_measurements": {"summary": "Against measurements on dense films and bulk glasses of oxides and oxynitrides, this method's mean error, and its root-mean-square error in a change, were: density 1% low and 5% (45 cases); Young's modulus 18% low and 21% (29 cases); index 1% high and 3% (34 cases); dielectric constant κ 3% low and 37% (76 cases); Tauc gap 13% low and 23% (31 cases, and 1 with no value). Over amorphous materials of all sorts, they were 1% high and 2% for 50 bond lengths, and 1% high and 13% for 53 coordination numbers. No formation energy or thermal conductivity was compared.", "properties": {"density": {"bar": "met", "least_change_taken_as_resolved": "12%"}, "Young's modulus": {"bar": "missed, with an error in a change of 21% (23% among films), against a bar of 11% and 64% for predicting no change", "least_change_taken_as_resolved": "26%"}, "refractive index": {"bar": "missed, with an error in a change of 4.1% among films, against a bar of 3.5% and 19% for predicting no change", "least_change_taken_as_resolved": "7%"}, "dielectric constant κ": {"bar": "missed, with an error in a change of 37% (45% among films), against a bar of 15% and 90% for predicting no change", "least_change_taken_as_resolved": "57%"}, "Tauc gap": {"bar": "missed, with an error in a change of 23%, against a bar of 9% and 39% for predicting no change", "least_change_taken_as_resolved": "26%"}, "mean bond length": {"bar": "missed, with an error in a change of 2.7% among films, against a bar of 2% and 22% for predicting no change", "least_change_taken_as_resolved": "4%"}, "mean coordination number": {"bar": "missed, with an error in a change of 13% (15% among films), against a bar of 10% and 69% for predicting no change", "least_change_taken_as_resolved": "17%"}}}, "atoms_in_the_cell": {"Ca": 9, "O": 65, "Si": 28}, "density_g_per_cm3": 2.488, "youngs_modulus_gpa": 62.248, "mean_coordination": 4.486, "mean_bond_length_angstrom": 1.87, "formation_energy_ev_per_atom": -3.06, "static_dielectric_constant": 5.413, "refractive_index": 1.541, "tauc_gap_ev": 6.811, "bulk_modulus_gpa": 36.248, "shear_modulus_gpa": 25.642, "electronic_dielectric_constant": 2.344, "hse06_gap_between_levels_at_gamma_ev": 6.072, "failures": [], "structure_from_the_learned_potential": {"cubic_cell_side_angstrom": 11.394, "positions_angstrom": {"Ca": [[3.696, 2.214, 1.257], [7.437, 7.602, 2.549], [6.873, 3.304, 2.172], [10.811, 1.606, 7.785], [8.048, 10.632, 8.459], [2.597, 0.97, 9.37], [10.268, 6.525, 8.779], [7.025, 9.218, 5.511], [11.1, 9.86, 10.145]], "O": [[6.762, 2.961, 7.179], [2.087, 10.14, 9.958], [7.701, 9.113, 0.696], [1.225, 7.797, 1.503], [8.305, 0.039, 1.852], [8.822, 3.016, 9.031], [5.314, 1.519, 2.667], [6.41, 10.994, 6.872], [9.029, 0.838, 4.299], [1.641, 1.541, 2.878], [9.387, 3.179, 3.208], [1.925, 10.031, 5.164], [5.257, 8.881, 7.465], [3.377, 9.02, 0.655], [5.266, 1.603, 5.344], [4.831, 4.119, 1.596], [5.912, 6.614, 8.761], [6.865, 1.332, 9.228], [11.339, 0.532, 1.15], [8.519, 9.476, 3.686], [7.342, 2.881, 4.599], [6.916, 8.848, 9.546], [1.948, 1.8, 11.353], [3.263, 8.312, 3.187], [8.005, 2.953, 0.33], [8.071, 5.444, 2.746], [2.742, 5.728, 1.002], [9.633, 3.156, 5.861], [1.932, 7.548, 10.436], [3.635, 10.936, 6.93], [1.468, 2.622, 7.719], [11.356, 11.083, 3.779], [5.015, 6.718, 1.999], [11.066, 3.042, 0.16], [4.227, 10.934, 4.267], [0.876, 3.066, 5.1], [4.266, 8.425, 9.77], [4.524, 1.664, 10.615], [10.139, 5.337, 4.5], [8.964, 10.82, 10.61], [8.714, 1.07, 7.415], [1.804, 10.339, 2.194], [9.501, 4.9, 10.657], [6.973, 4.499, 9.849], [5.235, 4.21, 5.412], [0.437, 5.672, 11.168], [7.162, 6.797, 11.123], [11.093, 10.836, 6.527], [4.941, 11.037, 9.11], [4.812, 5.707, 10.912], [10.529, 5.058, 1.848], [8.815, 9.256, 6.886], [6.445, 11.314, 11.348], [6.731, 11.156, 4.026], [3.767, 6.003, 4.241], [3.164, 3.393, 3.909], [0.119, 4.754, 6.838], [9.174, 5.698, 7.02], [11.012, 8.769, 5.344], [2.74, 4.526, 6.229], [2.476, 1.171, 5.323], [11.055, 8.64, 8.147], [0.029, 0.876, 9.872], [5.784, 7.869, 4.142], [9.409, 8.021, 10.266]], "Si": [[5.078, 10.547, 7.556], [7.913, 8.198, 10.728], [3.104, 11.091, 5.407], [4.477, 7.258, 3.475], [8.31, 3.753, 10.417], [10.723, 4.6, 0.317], [6.215, 5.849, 10.164], [8.923, 2.426, 4.571], [0.323, 10.216, 5.107], [5.395, 0.668, 3.992], [10.039, 4.814, 6.054], [5.553, 8.174, 8.885], [0.798, 0.173, 2.47], [10.4, 9.236, 6.825], [7.773, 2.122, 8.134], [1.36, 3.72, 6.57], [2.415, 8.868, 1.942], [7.918, 10.775, 0.415], [2.017, 2.295, 4.274], [4.364, 5.527, 1.062], [9.501, 4.827, 3.088], [6.137, 2.907, 5.705], [5.687, 0.719, 10.157], [3.729, 4.563, 4.942], [0.374, 1.584, 11.293], [2.907, 8.889, 10.483], [1.586, 6.658, 0.359], [8.257, 11.027, 3.434]]}}, "structure_relaxed_by_dft": {"cubic_cell_side_angstrom": 11.343, "positions_angstrom": {"Ca": [[3.662, 2.215, 1.244], [7.397, 7.567, 2.523], [6.854, 3.268, 2.152], [10.783, 1.563, 7.699], [8.019, 10.589, 8.426], [2.586, 0.976, 9.326], [10.317, 6.472, 8.78], [6.994, 9.193, 5.48], [11.057, 9.807, 10.12]], "O": [[6.719, 2.963, 7.161], [2.079, 10.095, 9.884], [7.677, 9.068, 0.692], [1.208, 7.816, 1.455], [8.292, 0.048, 1.851], [8.796, 3.012, 8.993], [5.272, 1.513, 2.643], [6.381, 10.985, 6.82], [9.028, 0.83, 4.308], [1.556, 1.57, 2.872], [9.392, 3.169, 3.226], [1.907, 9.941, 5.122], [5.273, 8.84, 7.395], [3.395, 8.978, 0.613], [5.216, 1.619, 5.32], [4.821, 4.106, 1.582], [5.907, 6.546, 8.69], [6.851, 1.324, 9.199], [11.239, 0.516, 1.12], [8.497, 9.427, 3.682], [7.321, 2.861, 4.587], [6.919, 8.784, 9.485], [1.923, 1.751, 11.313], [3.239, 8.307, 3.156], [8.009, 2.863, 0.347], [8.029, 5.403, 2.727], [2.706, 5.703, 1.015], [9.593, 3.159, 5.883], [1.942, 7.497, 10.353], [3.605, 10.87, 6.898], [1.469, 2.634, 7.719], [11.28, 10.949, 3.709], [4.986, 6.709, 1.975], [11.022, 3.04, 0.152], [4.214, 10.873, 4.251], [0.852, 3.073, 5.119], [4.265, 8.377, 9.673], [4.499, 1.672, 10.565], [10.067, 5.347, 4.527], [8.938, 10.766, 10.555], [8.677, 1.066, 7.361], [1.847, 10.358, 2.133], [9.422, 4.884, 10.649], [6.895, 4.413, 9.87], [5.222, 4.229, 5.382], [0.407, 5.673, 11.102], [7.134, 6.745, 11.065], [11.027, 10.758, 6.465], [4.931, 10.98, 9.072], [4.756, 5.707, 10.845], [10.512, 5.051, 1.873], [8.758, 9.197, 6.872], [6.414, 11.253, 11.311], [6.722, 11.136, 4.015], [3.733, 6.005, 4.215], [3.134, 3.388, 3.911], [0.119, 4.786, 6.849], [9.109, 5.676, 7.074], [10.953, 8.661, 5.325], [2.728, 4.551, 6.223], [2.424, 1.142, 5.289], [11.015, 8.593, 8.127], [0.009, 0.866, 9.798], [5.761, 7.865, 4.111], [9.416, 7.96, 10.267]], "Si": [[5.06, 10.506, 7.513], [7.904, 8.141, 10.68], [3.071, 11.015, 5.374], [4.448, 7.255, 3.45], [8.271, 3.704, 10.396], [10.665, 4.591, 0.335], [6.175, 5.799, 10.113], [8.906, 2.417, 4.582], [0.304, 10.11, 5.054], [5.368, 0.67, 3.976], [9.974, 4.819, 6.081], [5.56, 8.112, 8.807], [0.772, 0.176, 2.433], [10.344, 9.16, 6.798], [7.745, 2.121, 8.097], [1.353, 3.743, 6.579], [2.419, 8.867, 1.897], [7.896, 10.731, 0.419], [1.976, 2.298, 4.268], [4.332, 5.511, 1.052], [9.468, 4.819, 3.103], [6.106, 2.914, 5.68], [5.665, 0.717, 10.12], [3.708, 4.572, 4.926], [0.343, 1.567, 11.225], [2.912, 8.842, 10.392], [1.571, 6.643, 0.343], [8.249, 10.983, 3.431]]}}, "run_times": ["melt and quench on the learned potential PET-MAD-S 1.6 (with VASP's single points, to correct its pressure), 6 runs (99 to 102 atoms): 4,184 to 11,567 s each on 4 vCPUs (AMD EPYC, Intel Xeon).", "r²SCAN+rVV10 relaxation in VASP, 6 runs (99 to 102 atoms): 287 to 3,941 s each on 16 vCPUs (AMD EPYC, Intel Xeon).", "r²SCAN response to a field in VASP, 4 runs (100 to 102 atoms): 1,080 to 2,523 s each on 16 vCPUs (AMD EPYC, Intel Xeon).", "r²SCAN response to a field in VASP (again, by damped steps, as the Born charges had missed their sum rule), 2 runs (102 atoms): 1,259 to 2,587 s each on 16 vCPUs (AMD EPYC, Intel Xeon).", "r²SCAN+rVV10 force constants in VASP, 4 runs (100 to 102 atoms): 637 to 745 s each on 16 vCPUs (AMD EPYC, Intel Xeon).", "r²SCAN+rVV10 elastic constants in VASP, 6 runs (99 to 102 atoms): 782 to 1,673 s each on 16 vCPUs (AMD EPYC, Intel Xeon).", "HSE06 levels in VASP, 4 runs (100 to 102 atoms): 142 to 242 s each on 16 vCPUs (AMD EPYC, Intel Xeon).", "r²SCAN optical spectrum in VASP, 4 runs (100 to 102 atoms): 709 to 1,102 s each on 16 vCPUs (AMD EPYC, Intel Xeon)."]}